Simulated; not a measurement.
{"formula": "TaB3", "space_group": "C2/m", "property": "optical response and colour of a metal", "method": {"name": "r²SCAN", "program": "dft", "known_error": "In our tests on 21 metals, its reflectance near 633 nm missed the measured one by 4 percentage points in the median, but by 19 to 28 in copper, TiN and AuAl₂, and in an earlier test by 38 in VN."}, "notes": ["The spectrum is that of independent particles, without local fields or spin–orbit coupling. The free electrons' damping isn't calculated, but taken as 0.1 eV. The transitions between bands are smeared by 0.1 eV, and their lifetimes, which would smooth peaks and dips, are left out.", "A reflectance is a flat surface's at normal incidence, and the colour is that of its mirror reflection in daylight. They and ε are means over polarisations. The film is free-standing and has that mean ε, and the sunlight is AM1.5G. The sphere is far smaller than the wavelength, and a value for a range is a mean over photon energy.", "The lowest plasmon is taken as the first energy at which ε₁ rises through zero with an ε₂ under 2, or under 5 if that zero is sharp."], "structure": {"cell": {"a": 3.079, "b": 5.312, "c": 8.396, "beta": 93.89}, "sites": [["Ta", "4i", 0.0365, 0, 0.1965], ["B", "4g", 0, 0.3339, 0], ["B", "8j", 0.0853, 0.3286, 0.3985]], "relaxed_in": "r²SCAN", "starting_structure": "a calculated one from the Open Quantum Materials Database"}, "values": {"unscreened_plasma_energy_of_free_electrons_eV": 5.65, "least_unscreened_plasma_energy_over_polarisations_eV": 5.18, "polarisation_of_plasmon_and_onset": "in the direction in which the crystal conducts best", "lowest_plasmon_eV": null, "interband_onset_eV": null, "reflectance_percent": {"450 nm": 48, "550 nm": 53, "633 nm": 56, "650 nm": 57}, "permittivity_at_633_nm": {"ε1": -3.6, "ε2": 19}, "interband_ε2": {"0.5 eV": 67, "0.75 eV": 50, "1 eV": 39, "1.25 eV": 27, "1.5 eV": 24, "2 eV": 18, "3 eV": 13, "5 eV": 10}, "plasmonic_quality_−ε1/ε2_at_633_nm": 0.19, "colour_CIELAB": {"L*": 78, "a*": 0, "b*": 5, "C*": 5}, "sunlight_absorbed_by_an_opaque_piece_percent": 38, "daylight_through_a_10_nm_film_percent": 25, "width_of_hyperbolic_range_eV": 0.0, "absorption_of_a_small_sphere_in_water_um2_per_um3": {"400 to 700 nm": 16, "700 to 1350 nm": 4.9}, "mean_interband_ε2_from_800_to_2500_nm": 39}, "ground_state": {"method": "r²SCAN", "program": "dft", "energy_above_hull_meV_per_atom": 130, "magnetic_order": "none"}, "notes_on_the_results": {"notes": ["The free electrons' plasma energy is 5.65 eV (6.3 nearly perpendicular to the bc plane, 5.4 along b and 5.2 at 8° from c). The plasmon is given for light polarised in the direction in which the crystal conducts best. That polarisation's ε₁ first rises through zero at 2.60 eV, but with an ε₂ of 14 that is too damped to count as a plasmon. That polarisation has no plasmon up to 24 eV.", "For light polarised in the direction in which the crystal conducts best, the ε₂ of the transitions between bands is already over 1 at 0.3 eV, the lowest energy that is looked at, so no onset is given.", "At 633 nm, by axis, ε is −6.1 + 24i at 15° from c, −4.1 + 20i along b and −0.64 + 14i at 12° from a. Depending on the polarisation, the reflectance runs from 49 to 62%, a contrast of 13 points.", "The absorption of a small sphere of it in water has no strong, clear peak between 0.5 and 5 eV, but rises to 43 μm² per μm³ by 5 eV. The sphere's plasmon needs ε₁ near −3.5 and a small ε₂.", "From 6.62 eV to 8 eV, the highest that is looked at, ε₁ is negative for one polarisation and positive for another, and that is the widest of several such stretches. But to count as hyperbolic it has to be larger in size than ε₂ in both, and no such range is 0.05 eV wide. Within that stretch it comes nearest at 7.86 eV, where ε is −1.7 + 8.6i at 4° from c and 1.4 + 7.3i nearly perpendicular to the bc plane."]}, "run_times": {"this_property": ["r²SCAN single point with independent-particle optics (8 atoms, 864 k-points, 432-point k-mesh for the optics, 59 bands, k·p interpolation between the k-points): 58 s on 4 vCPUs (AMD EPYC)."]}}